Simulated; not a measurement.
{"formula": "CeTcSi", "space_group": "Pnma", "property": "electric field gradients and quadrupole couplings", "method": {"name": "r²SCAN", "program": "dft", "known_error": "In our tests on 74 crystals, 83 quadrupole couplings of various elements lay typically 10% from the measured ones, and within 25% four times in five, though small ones can be far off."}, "notes": ["The gradients are for atoms at rest. Vzz is the tensor's principal value of largest size. A coupling is the size of eQVzz/h, for the isotope's tabulated quadrupole moment Q (Stone, IAEA, INDC(NDS)-0833, 2021).", "Spin–orbit coupling is left out, which can move the gradients at and beside Ce. In our tests it moved some heavy elements' by next to nothing, and Bi's in Bi₂Se₃ by over half.", "The remaining notes are on the crystal's structure and ground state.", "r²SCAN leaves the 4f electron of trivalent Ce at the Fermi level, which can make an insulator a metal. A partly filled 4f shell has several states in r²SCAN, and a calculation can end in one that is up to 0.1 eV per atom above the lowest."], "caution": "Some of these results are doubtful; see the notes after them.", "values": {"sites": {"Ce": {"Vzz_1e21_V_per_m2": null}, "Tc": {"Vzz_1e21_V_per_m2": 8.65, "asymmetry": 0.46, "Vzz_axis": "at 38° to its shortest bond (to Si)", "isotope": "99Tc", "quadrupole_coupling_size_MHz": 27.0, "highest_NQR_line_MHz": 4.42}, "Si": {"Vzz_1e21_V_per_m2": -1.95, "asymmetry": 0.97}}}, "structure": {"cell": {"a": 7.362, "b": 4.498, "c": 6.645}, "sites": [["Ce", "4c", 0.0295, 0.25, 0.1701], ["Tc", "4c", 0.3566, 0.25, 0.9402], ["Si", "4c", 0.1878, 0.25, 0.6136]], "relaxed_in": "r²SCAN", "starting_structure": "a guess, made by putting other elements into another crystal's structure, and relaxing or resizing it with learned potentials"}, "ground_state": {"method": "r²SCAN", "program": "dft", "energy_above_hull_meV_per_atom": 0, "magnetic_order": "none"}, "notes_on_the_results": {"notes": ["In 10²¹ V/m², Vzz comes out as −13.3 (asymmetry 0.83) at Ce. That isn't given as a value, since the f shell may be partly filled, and this calculation can't be relied on for which of its orbitals are filled.", "By Löwdin's projections, Tc's d orbitals hold 6.29 electrons, and dxy + dx²−y² − (dxz + dyz)/2 − dz² is −0.06, with z along the axis of Vzz. These counts move charge from anions to cations, so they compare only between sites with like neighbours, and to about 0.03 electron. A positive imbalance makes Vzz more positive, but uneven p orbitals, which aren't counted, often outweigh it.", "At Si, a coarser mesh of k-points may change the gradient by up to a quarter, or by 0.04 × 10²¹ V/m² where it is small.", "Where the asymmetry is near 1, Vzz's sign and axis say little."]}, "run_times": {"this_property": ["r²SCAN single point with electric field gradients (12 atoms, 840 k-points): 41 s on 16 vCPUs (Intel Xeon).", "r²SCAN single point with electric field gradients (12 atoms, 400 k-points): 97 s on 4 vCPUs (Intel Xeon).", "r²SCAN single point (12 atoms, 400 k-points): 95 s on 4 vCPUs (Intel Xeon).", "Together these used 24 vCPU-minutes."]}}